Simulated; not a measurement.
{"material": "amorphous Al₃₇Ta₃₅Hf₂₈ oxide", "nominal_atomic_percent": {"Al": 12.37, "Hf": 9.36, "O": 66.56, "Ta": 11.71}, "how_its_cells_were_made": "The learned potential PET-MAD-S 1.6 cooled 6 melts of about 100 atoms (starting temperature 4100 to 4500 K) at 90 to 99 K/ps, with its pressure corrected to DFT's, to 45% of their starting temperature, and then to 300 K in a few ps. VASP, in r²SCAN+rVV10 without spin, then relaxed each glass's atoms and volume at 0 K. Springs kept the hot anions from pairing. So fast a quench leaves more disorder than a real glass has, and the composition may really crystallise or unmix.", "cell": "Number 3 of 6. One cell's values scatter about the glass's.", "atoms_in_the_cell": {"Al": 12, "Hf": 9, "O": 66, "Ta": 12}, "structure": {"method": "A learned potential's quench, last relaxed in r²SCAN+rVV10 by our DFT code.", "cubic_cell_side_angstrom": 10.695, "positions_angstrom": {"Al": [[4.74, 7.66, 0.11], [6.78, 1.1, 2.14], [3.32, 4.53, 1.29], [7.14, 9.07, 1.6], [9.98, 7.91, 0.42], [9.98, 9.26, 4.84], [1.02, 8.19, 7.27], [0.17, 0.19, 7.66], [1.14, 2.42, 1.89], [8.46, 0.71, 8.55], [4.53, 2.21, 1.21], [6.07, 10.51, 10.08]], "Hf": [[6.66, 3.65, 3.84], [2.24, 10.11, 5.11], [1.75, 6.49, 10.4], [9.58, 0.72, 0.58], [10.51, 5.54, 8.16], [2.82, 10.32, 9.23], [7.78, 6.34, 2.34], [4.3, 3.67, 6.64], [0.43, 5.46, 2.95]], "O": [[0.72, 4.07, 7.12], [5.19, 6.69, 8.96], [1.82, 6.79, 8.31], [10.49, 2.75, 0.7], [9.18, 0.35, 7.03], [7.56, 5.55, 4.35], [0.93, 7.65, 1.28], [10.46, 4.95, 4.88], [5.59, 1.01, 0.58], [0.76, 3.39, 3.31], [0.67, 9.2, 3.75], [3.96, 5.84, 6.59], [9.81, 2.37, 5.39], [5.18, 4.36, 4.95], [4.7, 1.81, 6.42], [4.88, 0.02, 8.8], [1.66, 5.11, 1.34], [6.57, 7.88, 2.85], [2.56, 10.06, 0.56], [8.64, 5.37, 7.08], [0.59, 0.72, 1.95], [4.52, 7.33, 4.44], [9.39, 3.9, 9.07], [7.78, 10.46, 9.76], [9.05, 10.59, 4.33], [1.7, 1.32, 4.81], [6.79, 0.25, 6.23], [7.34, 4.52, 9.93], [10.41, 9.59, 0.56], [7.46, 2.09, 8.43], [7.4, 3.15, 6.0], [7.47, 4.34, 2.05], [5.97, 8.96, 0.2], [9.59, 6.75, 3.36], [4.13, 5.03, 2.75], [2.85, 2.69, 1.54], [1.13, 4.64, 9.6], [0.97, 1.74, 7.22], [4.67, 3.7, 0.25], [4.05, 8.0, 1.73], [5.79, 4.31, 8.04], [4.36, 10.01, 5.0], [2.53, 8.22, 6.34], [8.78, 8.1, 5.33], [8.4, 7.85, 1.09], [10.07, 0.93, 9.28], [2.91, 9.77, 3.12], [9.6, 5.32, 1.27], [5.52, 2.42, 2.64], [8.03, 2.17, 0.85], [1.95, 6.27, 3.91], [7.58, 1.84, 3.69], [3.4, 8.27, 9.58], [3.66, 5.9, 0.04], [10.38, 6.91, 9.75], [5.88, 10.24, 2.7], [2.67, 3.96, 5.34], [10.54, 6.98, 6.72], [1.03, 9.53, 8.56], [2.98, 10.61, 7.11], [5.06, 8.65, 7.15], [2.07, 1.44, 9.67], [6.11, 6.3, 0.67], [8.08, 10.57, 1.69], [3.17, 3.48, 8.3], [0.41, 9.67, 6.21]], "Ta": [[8.29, 1.17, 5.38], [0.88, 2.98, 5.36], [3.8, 7.39, 7.62], [1.49, 2.95, 8.69], [9.11, 6.27, 5.31], [4.97, 10.64, 6.73], [4.73, 8.83, 3.25], [7.62, 3.81, 7.82], [8.82, 3.83, 0.4], [5.54, 5.16, 10.01], [1.35, 9.58, 1.87], [3.64, 5.67, 4.43]]}}, "density": {"method": "The volume that VASP's r²SCAN+rVV10 gave after the learned potential's quench.", "known_error": "It was 4% from the measured density (root mean square) in 45 oxide glasses and dense films.", "g_per_cm3": 7.0}, "thermal_conductivity": {"method": "Calculated by the harmonic theory of Allen and Feldman, in r²SCAN+rVV10 without spin, by our plane-wave PAW DFT code. That relaxed the cell's atoms again at its volume, to 0.003 eV/Å, and found its force constants by perturbation theory, at 500 eV and Γ. They were interpolated to 4×4×4 wavevectors, with the long-ranged forces of the Born charges. A mode's diffusivity sums its couplings to the others by the heat flux, and we gave that sum's delta function a Gaussian's standard deviation of 1.2 meV, which is four spacings of the lower half of the modes. The modes have Bose–Einstein statistics, and the structure is frozen at every temperature. Anharmonicity, the long free paths of sound waves, any electrons' heat and a film's interfaces are left out.", "known_error": "It usually reads low, and it failed its check on films. For about 55 bulk oxide glasses at room temperature, it gave a median 0.8 of the measured value, and 0.65 to 1.1 for eight in ten. About a quarter of those were measured as diffusivities, which we multiplied by our own heat capacities. For 19 oxide and nitride films the median was 0.8 too, but that range was 0.5 to 1.6, and it predicted the changes between one laboratory's films no better than assuming none. In–Zn and In–Ga–Zn oxides read 0.45 to 0.75, and no oxide of Hf or Zr could be checked. Other temperatures are nearly unchecked, and the cold values can be much lower still, as Si₃N₄'s was at 100 K.", "at_300_k_w_per_m_k": 0.844, "along_x_y_and_z_at_300_k_w_per_m_k": [0.86, 0.903, 0.768], "by_temperature_w_per_m_k": {"100 K": 0.373, "150 K": 0.545, "200 K": 0.676, "250 K": 0.773, "300 K": 0.844, "400 K": 0.935, "500 K": 0.988, "600 K": 1.02}}, "dielectric_response": {"method": "Perturbation theory in r²SCAN+rVV10 by our DFT code, on a shifted 2×2×2 mesh, with the ions' part from the harmonic modes at Γ. One soft mode can dominate that part in a cell.", "known_error": "These weren't themselves checked against measurements. In 356 oxide cells both constants were a median 2% above those of a method in VASP, whose static constant erred by about 25% against measured oxides. That one was 1.6 to 1.8 times too high for five of nine films with much La or Zr, and only 0.4 to 0.6 of the four highest measured constants, those of Nb₂O₅, SrTa₂O₆, LaLuO₃ and a bismuth borate.", "electronic_dielectric_constant": 3.92, "static_dielectric_constant": 16.1, "mean_born_charges_e": {"Al": 3.03, "Hf": 4.99, "O": -2.33, "Ta": 6.01}}, "run_times": ["r²SCAN+rVV10 relaxation, perturbation theory with a field and Allen–Feldman sums in our DFT code (99 atoms): 559 s on 16 vCPUs (AMD EPYC)."]}